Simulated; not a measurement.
{"material": "amorphous Hf₅₄Ti₂₂Ta₁₃Zr₁₁ oxide", "nominal_atomic_percent": {"Hf": 17.62, "O": 67.37, "Ta": 4.24, "Ti": 7.18, "Zr": 3.59}, "how_its_cells_were_made": "The learned potential PET-MAD-S 1.6 cooled 6 melts of about 101 atoms (starting temperature 4100 to 4400 K) at 90 to 97 K/ps, with its pressure corrected to DFT's, to 45% of their starting temperature, and then to 300 K in a few ps. VASP, in r²SCAN+rVV10 without spin, then relaxed each glass's atoms and volume at 0 K. Springs kept the hot anions from pairing. So fast a quench leaves more disorder than a real glass has, and the composition may really crystallise or unmix.", "cell": "Number 4 of 6. One cell's values scatter about the glass's.", "atoms_in_the_cell": {"Hf": 18, "O": 68, "Ta": 4, "Ti": 7, "Zr": 4}, "structure": {"method": "A learned potential's quench, last relaxed in r²SCAN+rVV10 by our DFT code.", "cubic_cell_side_angstrom": 10.747, "positions_angstrom": {"Hf": [[10.46, 1.37, 1.66], [2.65, 1.78, 6.35], [10.4, 5.08, 8.85], [5.2, 3.93, 6.41], [0.63, 7.09, 3.32], [0.56, 9.99, 4.53], [5.8, 4.61, 1.23], [9.26, 5.6, 1.04], [4.8, 1.73, 9.53], [3.82, 9.19, 4.83], [4.72, 1.44, 3.48], [6.35, 6.95, 3.49], [8.29, 10.68, 10.05], [0.63, 3.81, 3.79], [4.0, 7.54, 8.0], [9.1, 0.02, 6.84], [0.48, 7.99, 10.28], [3.26, 4.52, 9.32]], "O": [[0.86, 0.15, 2.75], [7.8, 3.71, 1.41], [9.39, 4.17, 4.92], [9.72, 9.32, 0.08], [3.07, 1.43, 2.26], [2.61, 8.18, 6.69], [3.28, 4.83, 0.61], [9.14, 3.51, 8.5], [9.79, 6.57, 10.06], [1.54, 5.68, 4.53], [1.31, 2.75, 5.37], [2.53, 0.1, 5.24], [2.05, 8.5, 0.67], [7.32, 6.66, 5.22], [6.81, 4.2, 7.74], [1.19, 0.54, 0.25], [5.29, 6.18, 10.49], [3.18, 2.63, 10.37], [4.39, 5.17, 5.18], [7.83, 6.98, 1.77], [7.17, 8.84, 3.15], [4.9, 8.82, 9.18], [4.4, 0.18, 0.13], [9.2, 5.65, 7.16], [0.37, 7.95, 5.3], [2.9, 6.73, 9.68], [7.66, 5.24, 10.27], [4.73, 5.97, 2.29], [7.16, 9.38, 0.41], [6.97, 3.44, 5.42], [9.86, 0.41, 8.74], [6.83, 1.4, 9.9], [10.42, 7.38, 1.43], [3.98, 3.04, 7.83], [7.5, 10.19, 8.27], [6.79, 4.99, 3.15], [4.91, 3.02, 2.02], [4.49, 8.34, 1.25], [4.5, 7.5, 4.15], [4.32, 2.37, 5.25], [10.03, 4.13, 10.69], [6.78, 1.58, 3.36], [7.69, 9.16, 5.94], [5.02, 8.67, 6.56], [8.78, 10.66, 2.19], [9.49, 8.46, 7.48], [7.28, 0.79, 6.07], [4.91, 0.62, 7.83], [2.29, 6.55, 2.26], [9.74, 2.49, 3.14], [4.22, 10.22, 3.01], [2.05, 8.82, 3.54], [6.85, 7.07, 8.05], [10.31, 5.33, 2.79], [0.41, 10.25, 6.58], [2.77, 3.99, 3.21], [9.95, 8.68, 3.36], [9.31, 2.07, 6.58], [5.65, 3.64, 10.04], [1.48, 4.35, 8.66], [0.72, 6.91, 8.36], [9.48, 0.08, 4.79], [1.19, 9.33, 8.9], [2.04, 1.24, 8.18], [4.55, 5.57, 7.91], [9.16, 1.57, 0.14], [1.03, 2.96, 1.84], [5.4, 10.55, 4.98]], "Ta": [[8.54, 3.75, 6.59], [0.65, 8.33, 7.12], [6.1, 10.25, 6.89], [8.81, 8.73, 1.82]], "Ti": [[8.09, 7.32, 6.73], [3.32, 5.64, 3.78], [0.91, 0.39, 9.21], [3.45, 6.81, 0.81], [6.34, 5.61, 9.07], [2.87, 3.08, 1.46], [5.33, 9.35, 0.07]], "Zr": [[7.93, 3.37, 3.55], [7.6, 10.57, 4.11], [2.59, 10.15, 1.79], [8.03, 3.13, 10.15]]}}, "density": {"method": "The volume that VASP's r²SCAN+rVV10 gave after the learned potential's quench.", "known_error": "It was 4% from the measured density (root mean square) in 45 oxide glasses and dense films.", "g_per_cm3": 7.66}, "thermal_conductivity": {"method": "Calculated by the harmonic theory of Allen and Feldman, in r²SCAN+rVV10 without spin, by our plane-wave PAW DFT code. That relaxed the cell's atoms again at its volume, to 0.003 eV/Å, and found its force constants by perturbation theory, at 500 eV and Γ. They were interpolated to 4×4×4 wavevectors, with the long-ranged forces of the Born charges. A mode's diffusivity sums its couplings to the others by the heat flux, and we gave that sum's delta function a Gaussian's standard deviation of 1.1 meV, which is four spacings of the lower half of the modes. The modes have Bose–Einstein statistics, and the structure is frozen at every temperature. Anharmonicity, the long free paths of sound waves, any electrons' heat and a film's interfaces are left out.", "known_error": "It usually reads low, and it failed its check on films. For about 55 bulk oxide glasses at room temperature, it gave a median 0.8 of the measured value, and 0.65 to 1.1 for eight in ten. About a quarter of those were measured as diffusivities, which we multiplied by our own heat capacities. For 19 oxide and nitride films the median was 0.8 too, but that range was 0.5 to 1.6, and it predicted the changes between one laboratory's films no better than assuming none. In–Zn and In–Ga–Zn oxides read 0.45 to 0.75, and no oxide of Hf or Zr could be checked. Other temperatures are nearly unchecked, and the cold values can be much lower still, as Si₃N₄'s was at 100 K.", "cautions": ["Some of these results are doubtful; see the notes after them."], "at_300_k_w_per_m_k": 0.865, "along_x_y_and_z_at_300_k_w_per_m_k": [0.826, 0.874, 0.893], "by_temperature_w_per_m_k": {"100 K": 0.398, "150 K": 0.565, "200 K": 0.695, "250 K": 0.793, "300 K": 0.865, "400 K": 0.957, "500 K": 1.01, "600 K": 1.04}, "notes_on_the_results": {"cautions": ["In this cell, some interpolated modes away from Γ are imaginary, and are left out."]}}, "dielectric_response": {"method": "Perturbation theory in r²SCAN+rVV10 by our DFT code, on a shifted 2×2×2 mesh, with the ions' part from the harmonic modes at Γ. One soft mode can dominate that part in a cell.", "known_error": "These weren't themselves checked against measurements. In 356 oxide cells both constants were a median 2% above those of a method in VASP, whose static constant erred by about 25% against measured oxides. That one was 1.6 to 1.8 times too high for five of nine films with much La or Zr, and only 0.4 to 0.6 of the four highest measured constants, those of Nb₂O₅, SrTa₂O₆, LaLuO₃ and a bismuth borate.", "electronic_dielectric_constant": 4.63, "static_dielectric_constant": 20.9, "mean_born_charges_e": {"Hf": 5.09, "O": -2.51, "Ta": 5.95, "Ti": 4.94, "Zr": 5.22}}, "run_times": ["r²SCAN+rVV10 relaxation, perturbation theory with a field and Allen–Feldman sums in our DFT code (101 atoms): 623 s on 16 vCPUs (AMD EPYC)."]}